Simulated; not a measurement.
{"formula": "Rb2BaPt2(CN)8", "space_group": "P4/mmm", "property": "elastic stiffness", "method": {"name": "r²SCAN, from the stresses under strains of about 1% with the atoms relaxed, at 0 K", "program": "dft", "known_error": "In our tests of r²SCAN on semiconductors and insulators without moments, the bulk modulus was typically 6% from the measured one (167 crystals), and the shear modulus 4%, mostly too high (57)."}, "notes": ["The constants are the independent ones, in Voigt's notation, with x along a and y in the plane of a and b.", "The first three moduli are a polycrystal's, as Hill's means of Reuss's and Voigt's bounds, and they give the sound speeds and the Debye temperature. The hydrostatic bulk modulus is a single crystal's, in the limit of zero pressure. The minimum conductivity is Cahill's estimate of what vibrations alone would carry in the same solid fully disordered, at high temperature, and isn't the crystal's.", "An elastically stable crystal can still have unstable vibrations.", "The values leave out spin–orbit coupling.", "The remaining notes are on the crystal's structure and ground state.", "The gap in r²SCAN is typically 20 to 30% too narrow, by our tests.", "With spin–orbit coupling a gap in r²SCAN is usually too narrow, so it needn't be nearer the real one than the gap without."], "caution": "Some of these results are doubtful; see the notes after them.", "values": {"bulk_modulus_GPa": 23.2, "shear_modulus_GPa": 8.3, "young_modulus_GPa": 22.3, "poisson_ratio": 0.34, "elastically_stable": true, "elastic_constants_GPa": {"C11": 51.1, "C12": 35.6, "C13": 10.9, "C33": 23.1, "C44": 4.2, "C66": 18.6}, "density_g_per_cm3": 3.53, "hydrostatic_bulk_modulus_GPa": 19.7, "bulk_modulus_bounds_GPa": [19.7, 26.7], "shear_modulus_bounds_GPa": [6.7, 9.9], "universal_anisotropy_index": 2.8, "bulk_over_shear_modulus": 2.79, "young_moduli_along_x_y_z_GPa": [25.8, 25.8, 20.4], "linear_compressibilities_along_x_y_z_per_TPa": [6.91, 6.91, 36.8], "longitudinal_sound_speed_km_per_s": 3.12, "transverse_sound_speed_km_per_s": 1.53, "mean_sound_speed_km_per_s": 1.72, "debye_temperature_K": 188, "minimum_lattice_thermal_conductivity_W_per_m_K": 0.46}, "structure": {"cell": {"a": 7.819, "c": 6.968}, "sites": [["Rb", "2e", 0, 0.5, 0.5], ["Ba", "1a", 0, 0, 0], ["Pt", "2h", 0.5, 0.5, 0.2443], ["C", "8r", 0.3211, 0.3211, 0.2414], ["N", "8r", 0.216, 0.216, 0.2383]], "relaxed_in": "r²SCAN", "starting_structure": "a measured one from the Crystallography Open Database"}, "ground_state": {"method": "r²SCAN", "program": "dft", "energy_above_hull_meV_per_atom": 39, "magnetic_order": "none"}, "notes_on_the_results": {"notes": ["The crystal is so anisotropic that its polycrystal's shear modulus, and what follows from that, is only a rough guide."]}, "run_times": {"this_property": ["r²SCAN relaxation in a fixed cell for the elastic constants, 5 runs (21 atoms, 48 k-points): from 10 s (4 steps) to 19 s (5 steps) on 16 vCPUs (AMD EPYC), summing to 75 s."]}}